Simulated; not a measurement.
{"formula": "CrTa2O5N", "space_group": "Pc", "property": "orbital make-up of the electronic states", "method": {"name": "r²SCAN+U (U = 1 eV on Cr), with Löwdin's projections of the states", "program": "our DFT code", "known_error": "In our tests on eleven compounds of Cr to Ni, VASP's U, which acts on other orbitals than our DFT code's, gave the d states 1 to 9 points more of the valence edge, in one made the lowest empty state another band's, and moved the d states' centre up by up to 0.4 eV and the anion's p down by up to 0.6 in the five where those were compared, while another choice of orbitals often changes a share by 10 to 60% of itself."}, "notes": ["Our DFT code projects the states on free atoms' orbitals, made orthogonal by Löwdin's method, and our own script averages over energy, so counts and shares are approximate.", "A shell's centre is the mean energy of the middle 80% of its filled states, over all its element's atoms, and its marks are the means around their 10% and 90% points. Its count includes its share of the bonds, so a formally empty shell has one too.", "What a shell has below the lowest energy that is counted, as in the 2s bands of N, O and F, is left out, so its count can be short.", "Energies are from the valence-band top, and states are counted down to −12 eV. A shell may have gaps between its marks, so its centre is a mean and needn't be a level. Weight in a distant band can pull a mark far out, and the centre too.", "The U lowers the filled states of the shell that it acts on and raises the empty ones, so these figures depend on its size.", "The shares of the highest filled and the lowest empty state are means over any states that are degenerate with them. Those within 0.3 eV can differ, since a flatter band nearby can outweigh that state.", "The rest of the states lies in shells that aren't named, such as most elements' outer s, or in no orbital, as between the atoms. Most metals' empty p shells aren't projected on, so their neighbours' counts and shares take in part of that weight.", "These states are calculated without spin–orbit coupling, which would split Ta 5d.", "The remaining notes are on the crystal's structure and ground state.", "In our tests on oxides, the gap in r²SCAN with a U missed measured ones by 0.5 eV on average, and was about as often too wide as too narrow.", "r²SCAN+U can choose the wrong magnetic order, or give one to a crystal that really has none."], "values": {"filled_shells": {"Cr 3d": {"electrons_per_atom": 4.1, "centre_eV": -2.23, "lower_mark_eV": -5.2, "upper_mark_eV": -0.3}, "Ta 5d": {"electrons_per_atom": 2.3, "centre_eV": -4.44, "lower_mark_eV": -6.1, "upper_mark_eV": -1.7}, "O 2p": {"electrons_per_atom": 4.9, "centre_eV": -3.6, "lower_mark_eV": -5.8, "upper_mark_eV": -1.4}, "N 2p": {"electrons_per_atom": 4.1, "centre_eV": -2.29, "lower_mark_eV": -5.1, "upper_mark_eV": -0.4}}, "shares_within_0.3_eV_of_the_valence_band_top_percent": {"Cr 3d": 32, "N 2p": 29, "O 2p": 28, "Ta 5d": 9, "the rest": 2}, "shares_within_0.3_eV_of_the_conduction_band_bottom_percent": {"Ta 5d": 43, "Cr 3d": 41, "O 2p": 8, "N 2p": 1, "the rest": 7}, "shares_of_the_highest_filled_state_percent": {"O 2p": 43, "N 2p": 37, "Cr 3d": 11, "Ta 5d": 7, "the rest": 1}, "shares_of_the_lowest_empty_state_percent": {"Cr 3d": 46, "Ta 5d": 45, "O 2p": 3, "the rest": 5}}, "structure": {"cell": {"a": 4.708, "b": 4.713, "c": 10.259, "beta": 117.1}, "sites": [["Cr", "2a", 0, 0.2506, 0], ["Ta", "2a", 0.3166, 0.2376, 0.3216], ["Ta", "2a", 0.6824, 0.2451, 0.6639], ["O", "2a", 0.0264, 0.4506, 0.8314], ["O", "2a", 0.3038, 0.0595, 0.4997], ["O", "2a", 0.3647, 0.4447, 0.1684], ["O", "2a", 0.6342, 0.0583, 0.8324], ["O", "2a", 0.6968, 0.4501, 0.5016], ["N", "2a", 0.9681, 0.0516, 0.1653]], "relaxed_in": "r²SCAN+U (U = 1 eV on Cr)", "starting_structure": "a calculated one from the Alexandria database"}, "ground_state": {"method": "r²SCAN+U", "program": "our DFT code", "energy_above_hull_meV_per_atom": 48, "magnetic_order": "antiferromagnetic"}, "notes_on_the_results": {"notes": ["The remaining notes are on the crystal's structure and ground state.", "Another structure of this formula, one from the Materials Project in space group Pmn2_1, lies 6 meV per atom below the crystal."]}, "run_times": {"this_property": ["Our DFT code, r²SCAN+U single point with density of states (36 atoms, 54 k-points, 504-point k-mesh for the density of states, spin-polarised): 9.0 min on 16 vCPUs (AMD EPYC)."]}}